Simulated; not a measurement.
{"formula": "BaSb2F12", "space_group": "P-1", "property": "dielectric response", "method": {"name": "r²SCAN perturbation theory for the field, and r²SCAN+rVV10 finite displacements for the vibrations, at 0 K", "program": "dft", "known_error": "In our tests against measurements, in r²SCAN, electronic permittivities of main-group and closed-shell compounds were typically 4% too high (65 crystals), and static ones under 20 were 4% off (85, mostly measured at room temperature)."}, "notes": ["The indices and the reflectance, at normal incidence, hold well below the gap and above the vibrations, and the polarisability is by Clausius and Mossotti's relation. A single permittivity is a mean over directions, and the single index and the reflectance follow from the mean electronic permittivity. The principal indices are listed lowest first, and the birefringence is their spread.", "Tensors have x along a and y in the plane of a and b, and a Born tensor is that of the atom at its site's listed position, with a row for each direction of the field. An element's sites are numbered in the structure's order.", "The listed frequencies are harmonic, at Γ and transverse, with each degenerate set given once. Stability away from Γ wasn't calculated.", "The values leave out spin–orbit coupling.", "The remaining notes are on the crystal's structure and ground state.", "The gap of a halide in r²SCAN+rVV10 is typically 25 to 35% too narrow, by our tests."], "structure": {"cell": {"a": 4.916, "b": 4.924, "c": 8.864, "alpha": 101.96, "beta": 91.98, "gamma": 96.94}, "sites": [["Ba", "1a", 0, 0, 0], ["Sb", "2i", 0.4023, 0.3105, 0.7181], ["F", "2i", 0.1253, 0.4637, 0.8501], ["F", "2i", 0.1724, 0.9657, 0.7027], ["F", "2i", 0.2405, 0.4017, 0.547], ["F", "2i", 0.3116, 0.8524, 0.3812], ["F", "2i", 0.3781, 0.336, 0.2176], ["F", "2i", 0.4593, 0.7797, 0.092]], "relaxed_in": "r²SCAN+rVV10", "starting_structure": "a calculated one from the Materials Project"}, "values": {"static_permittivity": 5.76, "electronic_permittivity": 2.22, "ionic_permittivity": 3.54, "refractive_index": 1.49, "principal_refractive_indices": [1.48, 1.485, 1.502], "birefringence": 0.022, "reflectance_below_the_gap": 0.039, "electronic_polarisability_Å3_per_formula_unit": 14.3, "static_permittivity_tensor": [[6.09, -0.06, -0.04], [-0.06, 6.11, -0.05], [-0.04, -0.05, 5.08]], "electronic_permittivity_tensor": [[2.21, 0.01, -0.02], [0.01, 2.22, -0.02], [-0.02, -0.02, 2.22]], "born_charges_e": [{"site": "Ba", "mean": 2.71, "tensor": [[2.79, 0, -0.06], [0.11, 2.72, -0.03], [0.04, -0.05, 2.62]]}, {"site": "Sb", "mean": 4.15, "tensor": [[4.04, 0.1, -0.08], [0.02, 4.16, -0.08], [-0.18, -0.05, 4.24]]}, {"site": "F1", "mean": -1.03, "tensor": [[-1.12, 0.15, 0.39], [0.17, -1.0, -0.11], [0.34, -0.1, -0.96]]}, {"site": "F2", "mean": -0.91, "tensor": [[-0.82, -0.25, 0.14], [-0.24, -1.08, 0.12], [0.12, 0.07, -0.83]]}, {"site": "F3", "mean": -0.78, "tensor": [[-0.66, 0.06, -0.1], [0.06, -0.7, 0.17], [-0.11, 0.2, -0.98]]}, {"site": "F4", "mean": -0.8, "tensor": [[-0.93, 0.13, 0.15], [0.12, -0.67, -0.08], [0.2, -0.1, -0.82]]}, {"site": "F5", "mean": -0.97, "tensor": [[-0.87, -0.31, -0.23], [-0.33, -1.2, -0.3], [-0.19, -0.27, -0.83]]}, {"site": "F6", "mean": -1.02, "tensor": [[-1.04, 0.13, -0.24], [0.14, -0.88, 0.29], [-0.19, 0.29, -1.13]]}], "infrared_active_frequencies_cm-1": [72, 87, 94, 115, 121, 136, 190, 201, 217, 247, 249, 258, 284, 302, 308, 504, 525, 601, 625, 677, 693], "permittivity_that_each_adds": [0.57, 0.56, 0.36, 0.29, 0.2, 0.19, 0.01, 0.0, 0.0, 0.18, 0.28, 0.31, 0.06, 0.1, 0.09, 0.06, 0.03, 0.05, 0.11, 0.05, 0.05], "other_optical_frequencies_cm-1": [63, 78, 98, 106, 130, 143, 186, 203, 213, 255, 265, 282, 305, 312, 328, 511, 535, 618, 628, 679, 710], "highest_polar_longitudinal_frequency_cm-1": 722}, "ground_state": {"method": "r²SCAN+rVV10", "program": "dft", "energy_above_hull_meV_per_atom": 0, "magnetic_order": "none"}, "notes_on_the_results": {"notes": ["Light that passes straight through the layers has indices of 1.485 and 1.493, which differ by 0.008.", "For a field straight across the layers the static permittivity is 5.08. Of the 3.54 that the ions add to the mean permittivity, 0.57 comes from the vibration at 72 cm⁻¹ (kinetic energy 50% Ba and 43% F), 0.56 from that at 87 cm⁻¹ (51% F and 45% Ba) and 0.36 from that at 94 cm⁻¹ (52% F and 42% Ba). The polar vibrations' mean frequency, weighted by what each adds and taken over inverse squares, is 111 cm⁻¹.", "The lowest optical vibration's kinetic energy is 52% Sb and 48% F, and the highest one's 82% F and 18% Sb.", "The structure's symmetry forbids piezoelectricity.", "The remaining notes are on the crystal's structure and ground state.", "The crystal's relaxation began in space group P1 with 15 atoms in the primitive cell, and ended within 0.03 Å of the higher symmetry of space group P-1."]}, "run_times": {"this_property": ["r²SCAN+rVV10 finite-difference Γ-point phonons with their ground state (15 atoms, 48 k-points): 1.7 min on 16 vCPUs (AMD EPYC).", "r²SCAN DFPT permittivity and Born charges with their ground state (15 atoms, 48 k-points, further k-points of its own for the field's response): 10 s on 16 vCPUs (AMD EPYC).", "Together these used 29 vCPU-minutes."]}}